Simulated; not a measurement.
{"film": "amorphous In–Zn oxide (In:Zn = 1:2)", "defect": "one added H", "method": "Plane-wave PAW DFT in VASP 6.6.1, with the potentials In_d, Ga_d_GW, Zn, O and H, at 450 eV, in a periodic amorphous cell of about 72 metal atoms, made self-consistent at the one k-point (¼, ¼, ¼). Each run begins with a rough one in PBEsol, which in a charged cell gives a BRMIX warning, as it starts from neutral atoms. Every run is a single point at a structure that r²SCAN relaxed in our DFT code, in a cell that a learned potential had quenched. A defect's structure is a minimum from a search about one site. It needn't be the lowest there, nor its charge the stable one. The cell has one defect for about 100 O, and a uniform background cancels any charge. Its O are matched to the perfect film's by the least movement, which also names any vacant site, and a distance from the defect is from the nearest of that site and its H. r²SCAN and LAK are meta-GGAs, and HSE06 is a screened hybrid. A quadrupole coupling, as NMR sees it, is C_Q = eQV_zz/h, where V_zz is the largest principal value in size of the electric field gradient at the nucleus, with the atoms at rest and no spin. η is that tensor's asymmetry, from 0 to 1, and near 1 the sign of C_Q means little. Q is 2.85783 for ²H, −25.58 for ¹⁷O, 772 for ¹¹⁵In, 107 for ⁷¹Ga and 122 for ⁶⁷Zn, in mb (Pyykkö, Mol. Phys. 116, 1328, 2018), the last good to 8%. The cores are frozen, so their polarisation is left out. The atoms described are any H, any hydroxyl's O, the nearest metal to any H on metal and, where electrons are trapped, the nearby metal or pair of metals whose spheres gain most s electrons in r²SCAN. Beside an H, those must also match the metals that hold the electrons in our DFT code. If that leaves no O or no metal, the most changed one is added, which is that within 4 Å whose 1s level the defect moves most, up or down. In, Ga and Zn count as bonded to O within 2.65, 2.35 and 2.5 Å, and to H within 2.45, 2.2 and 2.25, and H to O within 1.3.", "film's_making": "The film is modelled by 7 cubic, periodic and stoichiometric cells of 156 atoms, with no surface and no hydrogen of their own. A learned potential cooled each from a melt, at 10 K/ps from 1,900 to 700 K, at no pressure. 1 more of this film's cells was dropped for beginning to crystallise. r²SCAN relaxed the cells to zero pressure, though a cube keeps a shear stress of about 1 GPa, and aged them: it put a vacancy (neutral, and +2) or a proton at each O, or a hydride beside each metal atom, relaxed, undid that and relaxed again, and kept any form that was over 0.04 eV lower with no O–O or metal–metal bond. A wider search can still find lower ones. A sputtered or ALD film isn't made so, and its structure may differ.", "known_errors": "Against PySCF's r²SCAN with all electrons in 11 small molecules, the gradients at In, Ga and Zn were on average 10 to 12% too small with the usual potentials, and 2 to 4% with semicore ones, which free the next s and p shells. With either they were about 4% too small at O, and 3% too large at H. In four cells of amorphous InGaZnO₄, semicore potentials raised In's by 10%, Ga's by 9% and Zn's by 4%. No value here is corrected for that. In five defects' cells with the usual potentials, a cutoff of 600 eV or four k-points moved an element's in r²SCAN by under 1% on average. No larger cell was tried, and no second code has repeated a film.", "lab_check": "Against seven measured couplings of Zn, Ga and O in crystalline oxides and hydroxides, r²SCAN's median miss was 20%, which misses our bar of 15%, LAK's 20% and HSE06's 18%. r²SCAN's were 20 to 26% too small at three Ga, 43% at the one Zn, and up to 17% too large at three O. With semicore potentials, which we tried afterwards, its median miss was 18%. We found none at In or H, or in a film.", "series": "Quadrupole couplings: added H atoms in amorphous In–Zn oxide (In:Zn = 1:2)", "cell": {"name": "cell 3, site 138", "atoms_with_no_defect": "In24 Zn48 O84", "side_Å": 12.44, "film's_density_g/cm³": 6.17}, "charge": "−1", "hydrogen_is": "H on metal", "atoms_within_4_Å_of_the_defect_or_described_below,_by_their_numbers_in_this_cell,_xyz_in_Å": "H 156: 0.00 0.00 0.00; Zn 42: 1.13 -1.05 0.28; In 23: -1.13 1.26 0.89; Zn 30: -1.32 -1.21 -1.15; O 74: -1.82 0.75 -1.15; O 138: 1.00 2.26 0.13; O 78: -0.68 -0.62 2.31; O 127: 0.64 -1.79 -1.67; Zn 35: 1.82 1.25 -1.41; O 151: 2.70 -0.32 -0.60; Zn 63: -0.82 1.90 -2.45; O 149: 1.64 -2.29 1.58; O 131: 0.78 1.01 -3.05; O 120: -1.57 -2.92 -0.20; O 93: -3.16 0.78 1.64; O 76: -0.81 2.23 2.84; In 7: 0.37 -0.96 -3.65; O 107: -1.80 -1.16 -3.15; Zn 65: 2.93 -1.82 -1.74; In 11: 0.28 0.62 3.84; Zn 61: 2.59 2.63 1.32; O 101: 2.18 1.32 3.07; O 95: -2.12 3.29 0.81", "about_this_form": ["This form came from a search for H on metal, which usually isn't the lowest at this charge: in r²SCAN a hydroxyl beside a metal–metal bond is often lower."], "nuclei": [{"nucleus": "²H of atom 156", "is": "an H on metal", "neighbours_(and_how_many_O_each_metal_has)": "Zn at 1.57 Å (3 O), In at 1.91 Å (6 O), Zn at 2.12 Å (4 O); nearest O at 2.28 and 2.47 Å", "C_Q_MHz": {"r²SCAN": 0.084, "LAK": 0.087, "HSE06": 0.086}, "η": {"r²SCAN": 0.19, "LAK": 0.19, "HSE06": 0.19}}, {"nucleus": "¹⁷O of atom 78", "is": "the most changed O within 4 Å", "neighbours_(and_how_many_O_each_metal_has)": "In at 2.19 Å (6 O), In at 2.19 Å (6 O), In at 2.26 Å (6 O), In at 2.39 Å (6 O)", "from_the_defect_Å": 2.49, "in_the_perfect_film": "Zn at 1.97 Å (4 O), In at 2.13 Å (6 O), In at 2.26 Å (6 O), In at 2.63 Å (6 O)", "moved_from_there_Å": 0.69, "in_the_perfect_film_in_r²SCAN": {"C_Q_MHz": -2.25, "η": 0.37}, "C_Q_MHz": {"r²SCAN": 2.72, "LAK": 2.68, "HSE06": 2.84}, "η": {"r²SCAN": 0.48, "LAK": 0.47, "HSE06": 0.49}}, {"nucleus": "⁶⁷Zn of atom 42", "is": "the nearest metal to an H on metal", "neighbours": "O at 1.87, 1.95 and 2.14 Å; H at 1.57 Å; nearest metal Zn at 2.82 Å", "from_the_defect_Å": 1.57, "in_the_perfect_film": "O at 1.94, 1.97, 1.97 and 2.17 Å; nearest metal Zn at 2.88 Å", "moved_from_there_Å": 0.24, "in_the_perfect_film_in_r²SCAN": {"C_Q_MHz": 22.2, "η": 0.78}, "C_Q_MHz": {"r²SCAN": 32.4, "LAK": 33.2, "HSE06": 33.2}, "η": {"r²SCAN": 0.8, "LAK": 0.79, "HSE06": 0.82}}], "other_atoms_within_4_Å": {"columns": "the atom (and its neighbours), its distance from the defect in Å, C_Q in MHz in the perfect film in r²SCAN, the same here in r²SCAN, LAK and HSE06, and η here in r²SCAN", "rows": ["In 23 (6 O and 1 H, was 6 O) 1.91 216 -171 -171 -181 0.69", "Zn 30 (4 O and 1 H, was 4 O) 2.12 -23.7 -19.7 -20.1 -20.7 0.38", "O 74 (InZn3, was InZn2) 2.28 4.45 3.75 3.58 3.93 0.20", "O 138 (In2Zn2) 2.47 1.58 -1.45 -1.47 -1.39 0.90", "O 127 (In2Zn3) 2.53 -1.70 1.17 1.11 1.28 0.59", "Zn 35 (4 O) 2.62 17.1 17.0 17.5 17.4 0.37", "O 151 (Zn4) 2.78 -2.43 1.86 1.68 1.94 0.73", "Zn 63 (4 O, was 5 O) 3.21 29.1 29.2 29.9 29.6 0.14", "O 149 (InZn3) 3.23 -1.29 -1.83 -1.76 -1.87 0.95", "O 131 (InZn3) 3.30 -2.41 -2.52 -2.36 -2.63 0.28", "O 120 (Zn3, was InZn3) 3.32 2.68 -3.25 -3.07 -3.36 0.19", "O 93 (In4) 3.65 1.80 0.74 -0.68 0.85 0.93", "O 76 (In2Zn2) 3.70 2.51 2.59 2.48 2.67 0.47", "In 7 (6 O) 3.80 183 160 159 168 0.29", "O 107 (In2Zn2) 3.81 2.19 -2.39 -2.29 -2.52 0.44", "Zn 65 (5 O) 3.86 -30.3 -29.2 -29.7 -30.4 0.21", "In 11 (6 O) 3.90 184 168 165 176 0.05", "Zn 61 (5 O) 3.92 -6.9 -11.7 -12.0 -12.1 0.48", "O 101 (InZn3) 3.99 -2.19 -2.20 -1.98 -2.37 0.69", "O 95 (In2Zn2) 4.00 2.11 2.04 1.96 2.05 0.63"]}, "run_times": ["r²SCAN ground state, with core levels and field gradients, in VASP, 2 runs (156 to 157 atoms): 632 to 640 s each on 16 vCPUs (AMD EPYC).", "LAK ground state, with core levels and field gradients, in VASP (157 atoms): 507 s on 16 vCPUs (Intel Xeon).", "HSE06 ground state, with core levels and field gradients, in VASP (157 atoms): 2,282 s on 16 vCPUs (Intel Xeon)."]}